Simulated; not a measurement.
{"material": "amorphous Ge₄₃Sb₂₅Se₃₂", "nominal_atomic_percent": {"Ge": 43.0, "Sb": 25.0, "Se": 32.0}, "how_its_cells_were_made": "A learned potential (a NEP) cooled 6 melts of about 100 atoms (starting temperature 1200 K) at 0.7 K/ps, under 0.3 GPa, and another, PET-MAD, annealed them. VASP, in r²SCAN+rVV10 without spin, then relaxed each glass's atoms and volume at 0 K. The melts were cooled under a load, which was chosen to bring six trial glasses near their measured densities. So fast a quench leaves more disorder than a real glass has, and the composition may really crystallise or unmix.", "cell": "Number 4 of 6. One cell's values scatter about the glass's.", "atoms_in_the_cell": {"Ge": 44, "Sb": 26, "Se": 33}, "structure": {"method": "A learned potential's quench, last relaxed in r²SCAN+rVV10 by our DFT code.", "cubic_cell_side_angstrom": 14.157, "positions_angstrom": {"Ge": [[13.73, 11.87, 7.69], [12.57, 3.97, 4.84], [0.68, 8.38, 9.64], [13.36, 13.96, 11.3], [1.59, 2.53, 12.19], [5.4, 11.69, 13.92], [10.44, 3.76, 12.78], [1.7, 8.05, 7.44], [11.45, 8.38, 10.89], [9.11, 5.85, 12.66], [9.72, 12.1, 12.42], [11.47, 11.71, 6.72], [9.93, 1.78, 6.36], [8.17, 12.95, 8.83], [10.32, 8.78, 13.65], [6.61, 10.08, 12.22], [14.07, 13.44, 4.23], [1.19, 5.89, 6.33], [6.71, 9.34, 5.48], [1.19, 4.84, 2.24], [10.34, 2.76, 10.57], [5.27, 1.46, 13.8], [6.34, 1.24, 6.79], [3.03, 13.66, 6.08], [6.83, 0.07, 4.64], [4.03, 4.17, 8.84], [1.22, 9.9, 13.4], [13.05, 10.84, 13.62], [1.32, 1.06, 3.05], [13.43, 11.81, 10.16], [6.84, 3.54, 0.03], [5.89, 12.23, 8.1], [3.64, 8.22, 11.71], [5.32, 11.37, 5.78], [13.99, 2.95, 3.06], [7.37, 4.96, 5.2], [1.15, 10.45, 10.97], [0.89, 10.17, 6.32], [8.36, 1.19, 8.13], [4.09, 8.24, 7.94], [8.86, 3.06, 4.51], [0.41, 6.44, 11.11], [10.51, 13.68, 5.61], [11.64, 10.75, 11.52]], "Sb": [[14.01, 4.02, 10.19], [4.89, 2.55, 2.53], [9.86, 10.92, 8.66], [11.94, 2.18, 1.59], [9.92, 7.23, 6.87], [4.56, 13.06, 3.83], [11.41, 4.62, 8.93], [7.89, 9.04, 7.82], [2.46, 1.02, 0.49], [0.46, 0.06, 6.74], [13.11, 13.51, 14.0], [4.99, 10.19, 9.69], [0.0, 10.73, 3.83], [12.31, 2.58, 7.12], [3.0, 2.3, 4.79], [3.26, 10.3, 2.64], [9.82, 11.05, 2.91], [0.99, 7.43, 0.72], [7.72, 3.04, 9.93], [7.87, 8.76, 3.11], [10.65, 4.29, 3.02], [11.59, 9.84, 4.86], [5.78, 1.26, 11.13], [2.7, 11.91, 0.29], [4.35, 0.26, 8.27], [2.86, 5.16, 4.35]], "Se": [[7.81, 13.07, 11.24], [8.43, 12.41, 5.13], [3.89, 3.25, 11.23], [8.53, 10.54, 13.93], [6.37, 4.73, 2.11], [3.04, 11.18, 6.77], [9.02, 2.52, 0.07], [5.17, 7.52, 5.9], [3.03, 11.78, 10.33], [3.02, 3.68, 0.99], [10.53, 13.72, 13.98], [6.85, 5.12, 12.37], [1.44, 4.06, 8.04], [5.41, 8.2, 13.28], [2.16, 6.19, 12.78], [9.25, 7.4, 10.77], [1.28, 0.67, 10.59], [6.57, 13.72, 0.43], [9.49, 7.01, 4.32], [5.64, 3.4, 6.19], [9.34, 6.89, 0.64], [13.15, 6.23, 5.51], [3.23, 7.77, 1.92], [11.31, 0.56, 10.21], [4.46, 6.53, 9.67], [12.6, 8.26, 8.75], [11.75, 13.87, 3.54], [11.84, 9.64, 1.26], [8.0, 1.34, 3.03], [12.59, 3.86, 13.75], [8.53, 5.14, 7.44], [12.64, 6.97, 12.45], [5.84, 10.72, 2.02]]}}, "density": {"method": "The volume that VASP's r²SCAN+rVV10 gave after the learned potential's quench.", "known_error": "It was about 4% under the measured density in 32 chalcogenide glasses and films.", "g_per_cm3": 5.25}, "thermal_conductivity": {"method": "Calculated by the harmonic theory of Allen and Feldman, in r²SCAN+rVV10 without spin, by our plane-wave PAW DFT code. That relaxed the cell's atoms again at its volume, to 0.003 eV/Å, and found its force constants by perturbation theory, at 300 eV and Γ. They were interpolated to 4×4×4 wavevectors. The long-ranged forces of the Born charges are left out in this cell, where the filled and empty levels at that k-point, which may be a defect's, lie within 0.5 eV, and the levels there are smeared by 0.05 eV. A mode's diffusivity sums its couplings to the others by the heat flux, and we gave that sum's delta function a Gaussian's standard deviation of 0.39 meV, which is four spacings of the lower half of the modes. The modes have Bose–Einstein statistics, and the structure is frozen at every temperature. Anharmonicity, the long free paths of sound waves, any electrons' heat and a film's interfaces are left out.", "known_error": "It usually reads low, and it failed its check on changes. For about 35 chalcogenide glasses and films at room temperature, it gave a median of about 0.75 of the measured value, and 0.6 to 1.15 for eight in ten. Most bulk selenides read about 0.7, as did Ge₂Sb₂Te₅, the best-measured film, while one laboratory's films and two Te-rich glasses mostly read high. It followed the changes among bulk Ge–Ga–Se glasses, but among like tellurides it did worse than assuming none. Other temperatures are unchecked, and many such glasses soften or crystallise below 600 K.", "at_300_k_w_per_m_k": 0.189, "along_x_y_and_z_at_300_k_w_per_m_k": [0.207, 0.19, 0.17], "by_temperature_w_per_m_k": {"100 K": 0.17, "150 K": 0.181, "200 K": 0.185, "250 K": 0.188, "300 K": 0.189, "400 K": 0.19, "500 K": 0.191, "600 K": 0.191}}, "run_times": ["r²SCAN+rVV10 relaxation, perturbation theory and Allen–Feldman sums in our DFT code (103 atoms): 991 s on 16 vCPUs (AMD EPYC)."]}